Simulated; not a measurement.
{"formula": "ThPuTe6", "space_group": "Amm2", "property": "magnetic ground state among collinear orders", "method": {"name": "r²SCAN+rVV10", "program": "dft", "known_error": "On compounds of Ce, Yb and the actinides in our tests, it told rightly whether a magnet has a net moment or is an antiferromagnet in 29 of 41, and gave moments to 30 of 43 that have no magnetic order."}, "notes": ["The moments are spins alone, and a site's is that within a sphere whose radius is about 0.4 of its atom's shortest bond.", "A label such as Te1 counts that element's sites, in the structure's order.", "The values with spin–orbit coupling rest on a further run, with no atom moved and the spins started along c. All the others leave it out. A small change in an actinide's spin doesn't show that the coupling matters little.", "A partly filled 5f shell has several states in r²SCAN, and a calculation can end in one that is up to 0.1 eV per atom above the lowest, with another gap and another ranking of the magnetic orders. In our tests, r²SCAN's volumes for metals with moments on plutonium ran from 6% too small to 10% too large.", "The moments on plutonium are the spins alone, without the orbital moment, which opposes the spin and is usually as large or larger. The real moments on plutonium, and their order, may be quite different, and in many such metals they vanish. With five 5f electrons plutonium's real moment is about 1 μB at most, and with six it is zero, so a larger spin here doesn't mean a larger real moment.", "DFT can miss strong correlation in the 5f bands of plutonium, so the real states at the Fermi level may be quite different.", "r²SCAN+rVV10 can give a metal moments that are too large, or that the real one lacks, and can choose the wrong order."], "caution": "Some of these results are doubtful; see the notes after them.", "structure": {"cell": {"a": 4.428, "b": 4.425, "c": 25.483}, "sites": [["Th", "2a", 0, 0, 0], ["Pu", "2b", 0.5, 0, 0.3334], ["Te", "2a", 0, 0, 0.2375], ["Te", "2a", 0, 0, 0.5938], ["Te", "2a", 0, 0, 0.8724], ["Te", "2b", 0.5, 0, 0.094], ["Te", "2b", 0.5, 0, 0.4615], ["Te", "2b", 0.5, 0, 0.7379]], "relaxed_in": "r²SCAN+rVV10", "starting_structure": "a calculated one from the Alexandria database"}, "values": {"magnetic_order": "antiferromagnetic", "kind_of_order_is_decided_in_this_method": true, "net_moment_μB_per_formula_unit": 0.0, "site_moments_μB": {"Pu": [5.04, -5.04], "Te1": [0.04, -0.04]}, "with_spin_orbit": {"sizes_of_spin_moments_μB": {"Pu": 4.83}}, "without_it_on_the_same_k_points": {"sizes_of_spin_moments_μB": {"Pu": 5.04}}, "list_of_orders": [{"order": "the ground state's order (spins opposed in half of the Pu–Pu pairs at 4.43 Å, all at 6.26 Å and half at 12.93 Å)", "energy_meV_per_magnetic_atom": -12.9}, {"order": "spins opposed in half of the Pu–Pu pairs at 4.43 Å, all at 6.26 Å and none at 12.93 Å", "energy_meV_per_magnetic_atom": -9.0}, {"order": "spins opposed in half of the Pu–Pu pairs at 4.43 Å, all at 6.26 Å and all at 12.93 Å", "energy_meV_per_magnetic_atom": -8.9}, {"order": "parallel spins", "energy_meV_per_magnetic_atom": 0}]}, "ground_state": {"method": "r²SCAN+rVV10", "program": "dft", "energy_above_hull_meV_per_atom": 12}, "notes_on_the_results": {"notes": ["By their coarse meshes of k-points, the list's energies can be several meV off.", "Spins are opposed in half of the Pu–Pu pairs at 4.43 Å and in all at 6.26 Å. The spins form alternating (011) layers, 4.4 Å apart. The pairs that Te bridges at over 140° are Pu–Te–Pu at 6.26 Å (145°), all opposed.", "This is the lowest state found from six collinear starts. The list's distances and energies, per Pu, are from rougher runs with fewer k-points, on the structure relaxed from parallel spins. With the full k-points, this state lies 18.8 meV per Pu below parallel spins. Relaxing the crystal in its magnetic order failed or led to another order, so its structure is not its own minimum. The list leaves out further states, from +0.2 up."]}}